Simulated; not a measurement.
{"step": "IrF2* → IrF* + F*", "face": "Ir(100)", "about": "Part of a network of reactions for the thermal atomic layer deposition of Ir on itself. The slab was cut from the crystal at rev-vdW-DF2's lattice (a = 3.859 Å), and is 7.7 Å thick, with its lowest 60% of atoms held. In rev-vdW-DF2 its surface energy is 22% above that of the lowest face that was tried, (111). In rev-vdW-DF2's tests of this slab with Cl, CO and an adatom, a finer k-mesh than the energies' moved an energy of adsorption by up to 0.009 eV (0.5%), a wider cell (where the site was the same) by 0.02 eV (0.9%), and more held layers by 0.06 eV (3.3%), where the percentages are of those energies' mean size. This face is as it was cut. A real clean Ir(100) takes on a denser, nearly hexagonal top layer, which many adsorbates undo, and which wasn't calculated.", "method": "Plane-wave PAW DFT in our DFT code. rev-vdW-DF2 made the structures and vibrations, from starts that learned potentials proposed, and r²SCAN+rVV10, optB88-vdW and RPBE are single points on those structures. optB88-vdW is close kin to rev-vdW-DF2, so their agreement shows little, and RPBE has no dispersion, so it binds large fragments too weakly. A star marks what is adsorbed. Each fragment is alone in its cell on a clean face, where a film that grows is crowded and rough. Energies are electronic, with no zero-point energy unless they say so. The slab is Ir80, with its lowest 48 atoms held, in a cell of 1.19 nm² by 25 Å, with a dipole correction. Its k-mesh is 2×2 shifted for structures and 3×3 shifted for energies, which are extrapolated from a Gaussian smearing of 0.2 eV. Each energy had a search for lower electronic states. rev-vdW-DF2's also tested for a magnet, and the other methods have spin only where it found one. Wavenumbers are with the slab held still, so by the reduced mass the stretch of a bond to one of its atoms is too low, by up to about half where that atom is much the lighter. Reactants and products are each at their lowest found, and apart, from runs that aren't among those timed here. Atoms count as bonded within 1.22 times the sum of their covalent radii plus 0.1 Å, and hollows of different stacking aren't told apart.", "search": "The learned potential PET-MAD began 18 scans and 40 guesses with the bonds half made, and refined the lowest, which it also tried at 24 other places. Another learned potential climbed from 32 copies of the lowest tops. DFT tried 1 of the lowest paths, and a lower one may exist. Moves between sites and conformers are taken to be faster than the step. One calculator jumped between all these structures, which is the likely cause of any warning on its trajectory's energy.", "known_errors": ["Against 15 barriers of small molecules on Ru, Rh, Ir and NiAl, derived from measurements (three are those of functionals that match molecular beams, one of them RPBE), the mean absolute error was 0.41 eV (46% of the mean size) in rev-vdW-DF2, 0.50 (55%) in r²SCAN+rVV10, 0.35 (39%) in optB88-vdW and 0.16 (18%) in RPBE. On average rev-vdW-DF2 put the 7 from the gas 0.56 eV (77%) too low, the 5 splittings on the surface 0.29 eV (31%) too low and the 3 recombinations 0.28 eV (22%) too high. In rev-vdW-DF2, 29 differences between them of over 0.2 eV (0.87 on average) were 58% off, and 86% had the right sign. So rev-vdW-DF2 missed our pass mark (0.2 eV and 25%, with differences under 50% off and 85% right in sign). RPBE met it. Trends between faces are barely tested. No measured case had a halogen, a precursor or a large ligand, or was on Mo or a silicide.", "In all 26 whole reactions that were checked against tabulated enthalpies (of metal halides, carbonyls and RuO₄), all four methods put the way from the gaseous precursor to the film too far uphill, by a mean 1.6 to 1.9 eV a molecule (47% to 57% of the mean size). Their spread doesn't show this error, and how it's shared among the steps is unknown.", "A random 162 steps were searched again on PET-MAD alone, about three times as hard and from another seed. In rev-vdW-DF2 its top was over 0.1 eV lower (about 14% of a typical barrier) in 24, and that much higher in 11. Only 10 of the lower ones were converged saddles that lead to the products, and those were at most 0.5 eV lower.", "As a test of the program alone, VASP made r²SCAN+rVV10 single points on the same structures for 1099 steps of smaller fragments without spin. Its barriers differed from our DFT code's by a mean 0.004 eV (0.6% of their mean size), and by at most 0.03."], "outcome": "The top is a saddle that was converged on DFT's forces, with a negative curvature along its mode. DFT relaxations from its two sides gave the structures before and after it. Those could stop at 0.05 eV/Å, so either may be a shelf and no true minimum.", "top_above_the_reactants_eV": {"rev-vdW-DF2": 0.12, "r²SCAN+rVV10": 0.1, "optB88-vdW": 0.12, "RPBE": 0.15, "range": "0.05 eV, 41% of their mean size (0.02 eV without RPBE)"}, "reaction_energy_eV": {"rev-vdW-DF2": -0.67, "r²SCAN+rVV10": -0.83, "optB88-vdW": -0.67, "RPBE": -0.55, "range": "0.28 eV, 41% of their mean size (0.16 eV without RPBE)", "signs": "agree"}, "rates": {"about": "By transition-state theory, at kT/h over the highest in free energy of the top and the two sides, with no tunnelling, diffusion or count of equivalent paths. Where two fragments meet, a constant is per site, and is to be multiplied by both coverages. The adsorbate's atoms vibrate harmonically on a rigid slab, with imaginary modes and those under 50 cm⁻¹ raised to that, which understates the entropy of what is loosely bound.", "°C": [200, 300, 400], "forward": {"rev-vdW-DF2_zero_point_change_to_the_top_eV": -0.01, "rev-vdW-DF2_prefactor_over_the_top_at_300_°C_per_s": "2.0e+12", "log10_rate_constant_per_s": {"rev-vdW-DF2": [11.1, 11.3, 11.5], "r²SCAN+rVV10": [11.4, 11.6, 11.7], "optB88-vdW": [11.1, 11.3, 11.5], "RPBE": [10.8, 11.1, 11.3], "range": [0.6, 0.5, 0.4], "range_without_RPBE": [0.3, 0.3, 0.2]}}, "backward": {"rev-vdW-DF2_zero_point_change_to_the_top_eV": -0.01, "rev-vdW-DF2_prefactor_over_the_top_at_300_°C_per_s": "7.7e+12", "log10_rate_constant_per_s": {"rev-vdW-DF2": [4.6, 6.0, 7.1], "r²SCAN+rVV10": [3.1, 4.8, 6.0], "optB88-vdW": [4.6, 6.0, 7.1], "RPBE": [5.5, 6.8, 7.7], "range": [2.4, 2.0, 1.7], "range_without_RPBE": [1.5, 1.2, 1.1]}}}, "in_rev-vdW-DF2": {"apart": {"IrF2*": "Ir to 4 Ir", "IrF*": "Ir to 4 Ir", "F*": "F to 2 Ir"}, "along_the_path": {"before": {"eV_against_the_top_on_the_structures_mesh": -0.13, "parting_Ir1–F3_Å": 1.93, "bonded": "Ir to 4 Ir"}, "top": {"eV_against_the_top_on_the_structures_mesh": 0.0, "parting_Ir1–F3_Å": 2.03, "bonded": "Ir to 4 Ir"}, "after": {"eV_against_the_top_on_the_structures_mesh": -0.22, "parting_Ir1–F3_Å": 2.78, "bonded": "Ir to 4 Ir; F to 1 Ir"}}, "at_the_top": {"bonds_to_the_slab_Å": {"Ir1–Ir(s)": [2.52, 2.54, 2.55, 2.58]}, "own_bonds_Å": {"Ir1–F2": 1.89, "Ir1–F3": 2.03}, "bader_charge_e": -0.38, "bader_charges_e": {"Ir1": 0.71, "F2": -0.51, "F3": -0.57}, "work_function_eV": {"clean": 5.81, "with_it": 6.54}, "d_band_centre_of_the_bonded_atoms_when_clean_eV": -2.02, "largest_move_of_a_slab_atom_Å": 0.09, "wavenumbers_cm-1": "92i 19 72 85 116 142 208 445 601", "structure_Å": "Ir1 0.00 0.00 1.71; F2 -0.47 -0.54 3.46; F3 1.17 1.33 2.70; Ir(s) -1.37 -1.35 0.06; Ir(s) -1.36 1.39 0.07; Ir(s) 1.37 -1.35 0.07; Ir(s) 1.40 1.43 0.08"}}, "run_times": ["a search for a fragment's poses with the learned potential PET-MAD (83 atoms): 700 s on 16 vCPUs (Intel Xeon).", "a search for a step's saddles with the learned potential PET-MAD (83 atoms): 1,044 s on 16 vCPUs (AMD EPYC).", "rev-vdW-DF2 search for a saddle and its ends in our DFT code, with the learned potential PET-MAD choosing the steps, 2 runs (83 atoms): 468 to 514 s each on 16 vCPUs (AMD EPYC, Intel Xeon).", "rev-vdW-DF2 relaxation of a slab in our DFT code (80 atoms): 58 s on 16 vCPUs (Intel Xeon).", "rev-vdW-DF2 single point on a slab in our DFT code, with a search for lower electronic states, 3 runs (80 to 83 atoms): 29 to 1,251 s each on 16 vCPUs (AMD EPYC, Intel Xeon).", "r²SCAN+rVV10 single point on a slab in our DFT code, with a search for lower electronic states, 2 runs (80 to 83 atoms): 193 to 754 s each on 16 vCPUs (AMD EPYC, Intel Xeon).", "optB88-vdW single point on a slab in our DFT code, with a search for lower electronic states, 2 runs (80 to 83 atoms): 49 to 183 s each on 16 vCPUs (AMD EPYC, Intel Xeon).", "RPBE single point on a slab in our DFT code, with a search for lower electronic states, 2 runs (80 to 83 atoms): 56 to 64 s each on 16 vCPUs (AMD EPYC).", "searches for saddles and their ends with a learned potential, and not DFT (83 atoms): 18 s on one shared H100.", "rev-vdW-DF2 force constants of an adsorbate by finite differences in our DFT code (83 atoms): 709 s on 16 vCPUs (Intel Xeon)."]}